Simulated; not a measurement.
{"formula": "CsCo2AsBr8", "space_group": "R-3", "property": "effective masses", "method": {"name": "r²SCAN+U+rVV10 without spin–orbit coupling or phonons, as the bare bands' conductivity masses, averaged over each edge's carriers at 300 K", "program": "The DFT code and BoltzTraP2 26.3.1"}, "notes": ["A carrier's mass is the harmonic mean over directions.", "The distance to the next band is the least at one k-point, among the states within 0.1 eV of the edge.", "The moments are held in their order, which a real crystal may have lost at 300 K. Another order, even of nearly the same energy, can halve or double a heavy mass.", "Values are capped at 50 mₑ. A heavier mass is only rough, and the interpolation's noise can make it far too light.", "These masses can depend strongly on the U, and with the same U two codes differed by a quarter in one of our tests. Real carriers in such a crystal may hop as small polarons, which are left out.", "Coordinates of k are in the reciprocal axes of the conventional cell.", "The remaining notes are on the crystal's structure and ground state.", "In our tests on five chlorides and bromides, the gap in r²SCAN with a U was up to 1.5 eV too narrow.", "r²SCAN+U+rVV10 can choose the wrong magnetic order, or give one to a crystal that really has none."], "caution": "Some of these results are doubtful; see the notes after them.", "values": {"electron_mass_mₑ": 11, "electron_masses_by_direction_mₑ": {"in the ab plane": 7.7, "along c": "over 50"}, "electron_density_of_states_mass_mₑ": 14, "effective_density_of_conduction_states_at_300_K_per_cm3": 1.3e+21, "conduction_bottom_at": "near k = (0.66, −0.33, 0.56)", "distance_to_the_next_conduction_band_of_its_spin_eV": 0.13, "hole_mass_mₑ": 8.5, "hole_masses_by_direction_mₑ": {"in the ab plane": 6.7, "along c": 18}, "hole_density_of_states_mass_mₑ": 12, "effective_density_of_valence_states_at_300_K_per_cm3": 1e+21, "valence_top_at": "near k = (0.66, −0.33, 0.56)", "distance_to_the_next_valence_band_of_its_spin_eV": 0.0}, "structure": {"cell": {"a": 6.634, "c": 28.667}, "sites": [["Cs", "3a", 0, 0, 0], ["Co", "6c", 0, 0, 0.2448], ["As", "3b", 0, 0, 0.5], ["Br", "6c", 0, 0, 0.3265], ["Br", "18f", 0.0209, 0.3368, 0.5537]], "relaxed_in": "r²SCAN+U+rVV10 (U = 2.3 eV on Co)", "starting_structure": "a calculated one from the Alexandria database"}, "ground_state": {"method": "r²SCAN+U+rVV10", "program": "dft", "energy_above_hull_meV_per_atom": 83, "magnetic_order": "antiferromagnetic"}, "notes_on_the_results": {"notes": ["Electrons, whose edge lies at a point near k = (0.66, −0.33, 0.56): 7.70 mₑ in the ab plane and 53 along c, with a harmonic mean of 10.8. Their density-of-states mass, with all bands and valleys, is 13.7 mₑ. At the edge's own wavevector, the next band of its spin lies 0.17 eV higher. Among the states within 0.1 eV of the edge, that vertical distance falls to about 0.13 eV."], "on_the_method": {"known_error": "We have no test on magnets or on bands as narrow as its electrons' and holes', whose masses depend strongly on the functional and the U, and whose real carriers often hop as small polarons."}}, "run_times": {"this_property": ["r²SCAN+U+rVV10 single point with band energies, 5 runs (12 atoms, 108 k-points, spin-polarised): from 8 s (bands at 2 k-points) to 58 s (bands at 320 k-points) on 16 vCPUs, summing to 3.0 min.", "BoltzTraP2, band interpolation and Boltzmann transport (12 atoms, 14 bands, 261 irreducible k-points): 8 s on 4 vCPUs (AMD EPYC).", "Together these used 49 vCPU-minutes."]}}